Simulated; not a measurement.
{"formula": "TlSr2YBr8", "space_group": "P2/m", "property": "band gap", "method": {"name": "HSE06, without phonons or spin–orbit coupling, but for the values that name the coupling", "program": "dft"}, "notes": ["The change that spin–orbit coupling makes to the gap is from HSE06 made self-consistent with it.", "In our tests on five halides of Tl or Pb, HSE06's gap with the coupling was 0.4 to 1.0 eV narrower than the measured one.", "Coordinates of k are in the reciprocal axes of the conventional cell."], "values": {"band_gap_eV": 4.34, "gap_type": "indirect", "valence_top_at": "zone-boundary point k = (0.5, 0.5, 0)", "conduction_bottom_at": "zone-boundary point k = (0, 0.5, 0.5)", "least_direct_gap_eV": 4.41, "least_direct_gap_at": "zone-boundary point k = (0.5, 0.5, 0)", "band_gap_with_spin_orbit_eV": 4.29, "least_direct_gap_with_spin_orbit_eV": 4.36}, "structure": {"cell": {"a": 6.729, "b": 9.267, "c": 7.033, "beta": 89.89}, "sites": [["Tl", "1a", 0, 0, 0], ["Sr", "2l", 0.5, 0.2494, 0.5], ["Y", "1b", 0, 0.5, 0], ["Br", "2m", 0.252, 0, 0.6231], ["Br", "2n", 0.2391, 0.5, 0.6641], ["Br", "4o", 0.2446, 0.2858, 0.1456]], "relaxed_in": "r²SCAN+rVV10", "starting_structure": "a calculated one from the Alexandria database"}, "ground_state": {"method": "r²SCAN+rVV10", "program": "dft", "energy_above_hull_meV_per_atom": 71, "band_gap_eV": 3.72, "band_gap_with_spin_orbit_eV": 3.67, "magnetic_order": "none"}, "notes_on_the_results": {"on_the_method": {"known_error": "In our tests on ten ionic halides to which it gave 4 to 6 eV, HSE06 was 1.1 to 2.6 eV narrower than the measured band gap."}}, "run_times": {"this_property": ["HSE06 single point with band energies, 2 runs (12 atoms): 11 s (8 k-points, bands at 3 k-points) and 21 s (12 k-points, bands at 6 k-points) on 16 vCPUs (Intel Xeon).", "HSE06+SOC single point with band energies (12 atoms, 8 k-points, bands at 3 k-points): 76 s on 16 vCPUs (Intel Xeon).", "Together these used 29 vCPU-minutes."]}}